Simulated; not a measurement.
{"formula": "Ni4CuZn5", "space_group": "P4/mmm", "property": "Bader charges", "method": {"name": "r²SCAN, with Bader's analysis of the density", "program": "our DFT code", "known_error": "In our tests on over 100 crystals, our DFT code's and VASP's mean charges of an element differed by 0.01 e in the median, and by about 0.3 e at most, in perchlorates, where our DFT code's match a calculation with all the electrons."}, "notes": ["A Bader charge is not an oxidation state: in a salt it's usually smaller, and in an alloy it also counts how the atoms share the space.", "Our own script averages the atoms' charges, and gives any maximum of the density on a bond between two like atoms of a non-metal or metalloid to those atoms.", "Electrons between the atoms, as in an electride, count as an atom's unless the density has a maximum there."], "structure": {"cell": {"a": 2.69, "c": 16.236}, "sites": [["Ni", "2g", 0, 0, 0.2047], ["Ni", "2g", 0, 0, 0.4016], ["Cu", "1a", 0, 0, 0], ["Zn", "1d", 0.5, 0.5, 0.5], ["Zn", "2h", 0.5, 0.5, 0.1065], ["Zn", "2h", 0.5, 0.5, 0.3035]], "relaxed_in": "r²SCAN", "starting_structure": "a calculated one from the Alexandria database"}, "values": {"mean_charges_e": {"Ni": -0.24, "Cu": -0.14, "Zn": 0.22}, "mean_basin_volumes_Å3": {"Ni": 12.0, "Cu": 12.6, "Zn": 11.4}}, "ground_state": {"method": "r²SCAN", "program": "our DFT code", "energy_above_hull_meV_per_atom": 3, "magnetic_order": "none"}, "run_times": {"this_property": ["Our DFT code, r²SCAN single point with Bader charges (10 atoms, 784 k-points): 50 s on 4 vCPUs (AMD EPYC)."]}}